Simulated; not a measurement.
{"formula": "K4ScNp3O12", "space_group": "C2/m", "property": "electric field gradients and quadrupole couplings", "method": {"name": "r²SCAN+U (U = 1 eV on Np)", "program": "dft", "known_error": "In our tests on 74 crystals, none a known magnet or with a U, 83 quadrupole couplings lay typically 10% from the measured ones, but small ones can be far off, and in four salts with nearly degenerate d orbitals Fe's Mössbauer splittings were mostly 1.6 to 3 times too large."}, "notes": ["The gradients are for atoms at rest. Vzz is the tensor's principal value of largest size. A coupling is the size of eQVzz/h, for the isotope's tabulated quadrupole moment Q (Stone, IAEA, INDC(NDS)-0833, 2021). A site's number counts its element's sites in the structure's order.", "Spin–orbit coupling is left out, which can move the gradients at and beside Np. In our tests it moved some heavy elements' by next to nothing, and Bi's in Bi₂Se₃ by over half.", "The remaining notes are on the crystal's structure and ground state.", "The ground state's moments on neptunium are the spins alone, without the orbital moments that spin–orbit coupling brings. The real moments on neptunium, and their order, may be quite different, or they may vanish.", "With spin–orbit coupling a gap in r²SCAN+U is usually too narrow, so it needn't be nearer the real one than the gap without.", "r²SCAN+U can choose the wrong magnetic order, or give one to a crystal that really has none.", "With a U, an order of the f orbitals can distort a crystal far more than it really does."], "caution": "Some of these results are doubtful; see the notes after them.", "structure": {"cell": {"a": 11.88, "b": 8.432, "c": 8.41, "beta": 134.84}, "sites": [["K", "4e", 0.25, 0.25, 0], ["K", "4f", 0.25, 0.25, 0.5], ["Sc", "2a", 0, 0, 0], ["Np", "2b", 0, 0.5, 0], ["Np", "2c", 0, 0, 0.5], ["Np", "2d", 0, 0.5, 0.5], ["O", "4g", 0, 0.2575, 0], ["O", "4h", 0, 0.2608, 0.5], ["O", "4i", 0.0009, 0, 0.2616], ["O", "4i", 0.2569, 0, 0.2549], ["O", "4i", 0.2583, 0, 0.7637], ["O", "4i", 0.496, 0, 0.7472]], "relaxed_in": "r²SCAN+U (U = 1 eV on Np)", "starting_structure": "a calculated one from the Alexandria database"}, "values": {"sites": {"K1": {"Vzz_1e21_V_per_m2": -0.56, "asymmetry": 0.5, "isotope": "39K", "quadrupole_coupling_size_MHz": 0.822, "highest_NQR_line_MHz": 0.428}, "K2": {"Vzz_1e21_V_per_m2": 0.65, "asymmetry": 0.51, "isotope": "39K", "quadrupole_coupling_size_MHz": 0.952, "highest_NQR_line_MHz": 0.496}, "Sc": {"Vzz_1e21_V_per_m2": 0.93, "asymmetry": 0.42, "Vzz_axis": "along c (towards a neighbouring O)", "isotope": "45Sc", "quadrupole_coupling_size_MHz": 4.92, "highest_NQR_line_MHz": 1.04}, "Np1": {"Vzz_1e21_V_per_m2": null}, "Np2": {"Vzz_1e21_V_per_m2": null}, "Np3": {"Vzz_1e21_V_per_m2": null}, "O1": {"Vzz_1e21_V_per_m2": 3.53, "asymmetry": 0.21, "isotope": "17O", "quadrupole_coupling_size_MHz": 2.18, "highest_NQR_line_MHz": 0.649}, "O2": {"Vzz_1e21_V_per_m2": 3.33, "asymmetry": 0.21, "isotope": "17O", "quadrupole_coupling_size_MHz": 2.06, "highest_NQR_line_MHz": 0.613}, "O3": {"Vzz_1e21_V_per_m2": 2.75, "asymmetry": 0.13, "isotope": "17O", "quadrupole_coupling_size_MHz": 1.7, "highest_NQR_line_MHz": 0.51}, "O4": {"Vzz_1e21_V_per_m2": 3.46, "asymmetry": 0.33, "isotope": "17O", "quadrupole_coupling_size_MHz": 2.14, "highest_NQR_line_MHz": 0.629}, "O5": {"Vzz_1e21_V_per_m2": 3.44, "asymmetry": 0.1, "isotope": "17O", "quadrupole_coupling_size_MHz": 2.13, "highest_NQR_line_MHz": 0.637}, "O6": {"Vzz_1e21_V_per_m2": 4.0, "asymmetry": 0.04, "isotope": "17O", "quadrupole_coupling_size_MHz": 2.47, "highest_NQR_line_MHz": 0.742}}}, "ground_state": {"method": "r²SCAN+U", "program": "dft", "energy_above_hull_meV_per_atom": 20, "magnetic_order": "ferrimagnetic", "kind_of_order_is_decided_in_this_method": false}, "notes_on_the_results": {"notes": ["In 10²¹ V/m², Vzz comes out as +5.85 (asymmetry 0.53) at Np1, +8.72 (asymmetry 0.32) at Np2 and +4.95 (asymmetry 0.49) at Np3. That isn't given as a value, since the f shell may be partly filled, and this calculation can't be relied on for which of its orbitals are filled.", "The gradients are those of the magnetic state, whose order, uneven filling of the orbitals or slight distortion can give a site a gradient or an asymmetry that the structure's symmetry forbids. Where it makes a site's atoms differ, the largest is given. Vzz runs from −0.56 to −0.54 at K1 and from +0.62 to +0.65 at K2. An NQR line leaves out the hyperfine field of that order, which would split it.", "The remaining notes are on the crystal's structure and ground state.", "The crystal's structure is within 0.1 Å of space group I4/mmm.", "The crystal's relaxation began in space group Im-3m with 20 atoms in the primitive cell, and didn't keep that symmetry.", "The magnetic order is undecided, since the lowest states are too close to rank with confidence.", "The electrons with a U may settle in several states, and this is the lowest that a search found in this cell."]}, "run_times": {"this_property": ["r²SCAN+U single point with electric field gradients (20 atoms, 150 k-points, spin-polarised): 93 s on 16 vCPUs (Intel Xeon)."]}}